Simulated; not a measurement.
{"formula": "AgMg2InSe4", "space_group": "Cm", "property": "point defect", "of": {"defect": "Al on Mg's site", "site": ["Mg", "2a", 0.7388, 0, 0.0929]}, "method": {"name": "r²SCAN+rVV10 supercell at one k-point, searched from several starting structures in PBEsol, corrected for its size, and set against HSE06's band edges", "program": "VASP 6.6.1, with our DFT code for the band edges and the permittivity, and pydefect 0.10.1 for the correction"}, "notes": ["Charges from +1 to −1 were calculated, in a supercell of 48 atoms whose images lie 10.1 Å apart. There, at one mean-value k-point, away from Γ, VASP relaxed twelve defect structures with PBEsol, and then, with r²SCAN+rVV10, the best at each charge that the defect held. A relaxation stops, often at its first step in the second functional, once it is predicted to gain under 4 meV more in the first or 8 meV in the second, and that gain is counted. One that runs out of steps may have up to 50 meV left. The size correction (after Kumagai and Oba) uses a static permittivity of 8.3 to 9.8 by axis. Of two sites it is on the one that is lowest at a charge of +1, by 0.00 eV in PBEsol. Its other charges were started only there, and on another site its levels may differ.", "Only the nearest neighbours are listed, so longer bonds may be left out.", "The remaining notes are on the crystal's structure and ground state.", "r²SCAN+rVV10 puts Cu's and Ag's filled d levels too high, so such a compound's gap is typically 0.6 to 1.1 eV too narrow, and can close."], "caution": "Some of these results are doubtful; see the notes after them.", "values": {"host_band_gap_eV": 1.16, "stable_charges": [1, 0], "transition_levels": [{"charges": "+1/0", "above_valence_band_eV": 1.13, "below_conduction_band_eV": 0.03, "kind": "shallow donor"}], "formation_energy_with_fermi_level_at_valence_band_top_eV": {"+1": -0.4, "0": 0.73, "-1": 2.66}, "formation_energy_with_fermi_level_in_mid_gap_eV": 0.18, "growth_for_these_energies": {"favours_the_defect": "most", "chemical_potentials_from_elements_at_0_K_eV": {"Al": -1.77, "Mg": -2.41}, "in_equilibrium_with": ["the phases into which the crystal would decompose, in its place", "elemental Ag", "solid MgSe from the Materials Project", "solid AgInSe₂ from the Materials Project", "solid AgAlSe₂ from the Materials Project", "solid MgIn₂Se₄ from the Materials Project"]}}, "structure": {"cell": {"a": 15.444, "b": 4.238, "c": 7.34, "beta": 117.11}, "sites": [["Ag", "2a", 0, 0, 0], ["Mg", "2a", 0.2277, 0, 0.5757], ["Mg", "2a", 0.7388, 0, 0.0929], ["In", "2a", 0.4761, 0, 0.52], ["Se", "2a", 0.1876, 0, 0.2022], ["Se", "2a", 0.413, 0, 0.7843], ["Se", "2a", 0.6687, 0, 0.6945], ["Se", "2a", 0.9296, 0, 0.2799]], "relaxed_in": "r²SCAN+rVV10", "starting_structure": "a calculated one, made by putting other elements into a structure from the Materials Project or the Crystallography Open Database and relaxing it with the learned potential PET-OMat"}, "ground_state": {"method": "r²SCAN+rVV10", "program": "our DFT code", "energy_above_hull_meV_per_atom": 36, "magnetic_order": "none"}, "notes_on_the_results": {"notes": ["Aligned by the mean electrostatic potential, HSE06's valence-band top lies 0.41 eV below r²SCAN+rVV10's, and its conduction-band bottom 0.19 eV above r²SCAN+rVV10's, whose gap is 0.57 eV with the supercell's settings. Unless it is said below, a deep level stays put while those edges move, so its depth changes by that edge's shift.", "The level (+1/0) is shallow: no deeper state of its electron was found by a search that began in PBEsol, and a hydrogen-like model with a calculated band mass of 0.16 free-electron masses binds it by roughly 0.027 eV. No negative state was found to be stable in the gap (though the crossing (+1/−1) lies only 0.37 eV inside the conduction band).", "At a charge of +1, it has 4 Se at 2.39 to 2.47 Å, where Mg had 4 Se at 2.52 to 2.62 Å.", "At a charge of −1 it or the atoms near it can rearrange, but the best such structure that was found misses being stable by 0.77 eV where it comes nearest: it has 4 Se at 2.34 to 2.45 Å, where Mg had 4 Se at 2.52 to 2.62 Å, and lies 0.3 Å off the site, and one Se atom has moved 1.4 Å off its site.", "These energies put the crystal 36 meV per atom above its competing phases of other formulas, so it is taken as level with them, which narrows the chemical potentials' range or fixes them.", "At a charge of −1 the extra electrons spread widely from each of the search's usual starting structures that settled in PBEsol, whose conduction band lies too low. So four distorted starting structures were relaxed again at a k-point where that band lies 0.41 eV higher. The lowest structure that kept those electrons localised was relaxed in r²SCAN+rVV10 at the usual k-point, and kept them there too.", "With the Fermi level less than 0.40 eV above the valence-band top its energy is below zero, so it would form until it had pushed the Fermi level back."], "on_the_method": {"known_error": "Twenty donors' levels were 0.15 eV from measured ones on average, but the seven deeper than 0.1 eV were 0.4 off and the worst 1.4; formation energies were 0.5 eV off for Schottky and Frenkel pairs, nearly all in halides, and a like calculation of neutral oxygen vacancies was 0.8 eV off."}}, "run_times": {"this_property": ["Our DFT code, r²SCAN single point, 2 runs (8 atoms): 10 s (48 k-points) and 22 s (200 k-points) on 4 vCPUs (AMD EPYC).", "Our DFT code, r²SCAN single point with band energies (8 atoms, 120 k-points, bands at 146 k-points): 12 s on 16 vCPUs (AMD EPYC).", "Our DFT code, r²SCAN single point with band energies (8 atoms, 120 k-points, bands at 21 k-points): 20 s on 4 vCPUs (AMD EPYC).", "Our DFT code, HSE06 single point with band energies (8 atoms, 80 k-points, bands at 1 k-point): 86 s on 16 vCPUs (AMD EPYC).", "Our DFT code, r²SCAN single point with band energies (8 atoms, 108 k-points, bands at 4 k-points): 17 s on 4 vCPUs (AMD EPYC).", "Our DFT code, r²SCAN DFPT Γ-point phonons, permittivity and Born charges with their ground state (8 atoms, 200 k-points, further k-points of its own for the field's response): 2.0 min on 16 vCPUs (AMD EPYC).", "pydefect, finite-size charge corrections, 16 runs: 2 to 4 s each on 4 vCPUs (AMD EPYC), summing to 43 s.", "Its runs, timed or not, include those on the perfect crystal, and any on an element, but not those behind its hull of competing phases."]}}